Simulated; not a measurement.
{"formula": "Mg14NiBi", "space_group": "P-6m2", "property": "optical response and colour of a metal", "method": {"name": "r²SCAN", "program": "dft", "known_error": "In our tests on 21 metals, its reflectance near 633 nm missed the measured one by 4 percentage points in the median, but by 19 to 28 in copper, TiN and AuAl₂, and in an earlier test by 38 in VN."}, "notes": ["The spectrum is that of independent particles, without local fields or spin–orbit coupling. The free electrons' damping isn't calculated, but taken as 0.1 eV. The transitions between bands are smeared by 0.1 eV, and their lifetimes, which would smooth peaks and dips, are left out.", "A reflectance is a flat surface's at normal incidence, and the colour is that of its mirror reflection in daylight. They and ε are means over polarisations. The film is free-standing and has that mean ε, and the sunlight is AM1.5G. The sphere is far smaller than the wavelength, and a value for a range is a mean over photon energy.", "The lowest plasmon is taken as the first energy at which ε₁ rises through zero with an ε₂ under 2, or under 5 if that zero is sharp. The strongest peak of energy loss can lie far higher. Over 8 eV ε₁ often grazes zero, so the plasmon can be many eV wide, and another zero could have counted. Its energy hasn't been tested against measurement."], "caution": "The crystal's structure or ground state is in some doubt; see the notes after the results.", "structure": {"cell": {"a": 6.288, "c": 10.099}, "sites": [["Mg", "2g", 0, 0, 0.2527], ["Mg", "3j", 0.8368, 0.1632, 0], ["Mg", "3k", 0.832, 0.168, 0.5], ["Mg", "6n", 0.4965, 0.5035, 0.2316], ["Ni", "1c", "1/3", "2/3", 0], ["Bi", "1d", "1/3", "2/3", 0.5]], "relaxed_in": "r²SCAN", "starting_structure": "a calculated one from the Alexandria database"}, "values": {"unscreened_plasma_energy_of_free_electrons_eV": 4.32, "least_unscreened_plasma_energy_over_polarisations_eV": 4.23, "polarisation_of_plasmon_and_onset": "none, as they are those of the mean ε", "lowest_plasmon_eV": 11.53, "interband_onset_eV": null, "reflectance_percent": {"450 nm": 82, "550 nm": 81, "633 nm": 79, "650 nm": 79}, "permittivity_at_633_nm": {"ε1": -27, "ε2": 25}, "interband_ε2": {"0.5 eV": 117, "0.75 eV": 89, "1 eV": 65, "1.25 eV": 52, "1.5 eV": 43, "2 eV": 23, "3 eV": 6.2, "5 eV": 1.3}, "plasmonic_quality_−ε1/ε2_at_633_nm": 1.1, "colour_CIELAB": {"L*": 92, "a*": -1, "b*": -1, "C*": 1}, "sunlight_absorbed_by_an_opaque_piece_percent": 20, "daylight_through_a_10_nm_film_percent": 16, "width_of_hyperbolic_range_eV": 0.0, "absorption_of_a_small_sphere_in_water_um2_per_um3": {"400 to 700 nm": 7.7, "700 to 1350 nm": 2.3}, "mean_interband_ε2_from_800_to_2500_nm": 69}, "ground_state": {"method": "r²SCAN", "program": "dft", "energy_above_hull_meV_per_atom": 88, "magnetic_order": "none"}, "notes_on_the_results": {"notes": ["The free electrons' plasma energy is 4.32 eV (4.2 across c and 4.5 along c). With the transitions between bands, the lowest plasmon lies at 11.53 eV, where the mean ε₁ rises through zero and ε₂, with the free electrons' part, is 0.14.", "The mean ε₂ of the transitions between bands is already over 1 at 0.3 eV, the lowest energy that is looked at, so no onset is given. A clear window, in which it stays under 1 just above the plasmon, is looked for only where the plasmon lies under 5 eV.", "At 633 nm, depending on the polarisation, it reflects 79% across c and 81% along c, a contrast of 2 points.", "The absorption of a small sphere of it in water has no strong, clear peak between 0.5 and 5 eV, but rises to 232 μm² per μm³ by 5 eV. The sphere's plasmon needs ε₁ near −3.5 and a small ε₂.", "The remaining notes are on the crystal's structure and ground state.", "Learned potentials relaxed some other structures of this formula and put them higher, and DFT didn't calculate them, so one may still be lower."]}, "run_times": {"this_property": ["r²SCAN single point with independent-particle optics (16 atoms, 245 k-points, 192 bands, k·p interpolation between the k-points): 1.9 min on 4 vCPUs (AMD EPYC)."]}}